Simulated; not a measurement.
{"series": "Permittivity and gap: anatase TiO₂ with n times 1 Pb for Ti and 1 O vacancy, in the lowest arrangement found, stress-free", "what_changes": "the share", "about": "These values are gathered from the members' own records, and the series may have further members that aren't given here. A pair of members is compared in the methods that have both. The methods disagree on it if two put it in opposite orders, each by more than any stated margin, and it's otherwise too close to tell if one is within that margin. Signs are counted likewise. A percentage is null where the mean size is within the margin. Agreement between methods doesn't show that they're right.", "quantities": [{"quantity": "1000 over the mean static permittivity", "methods_and_checks": [{"for": ["n = 0"], "about": "DFT in VASP at 0 K, in small ordered cells, from structures that the learned potential PET-MAD proposed. Each functional has its own relaxations. A ferroelectric cell's permittivity is that of one frozen domain. So a dopant or strain that makes it more polar can lower it here, and yet raise it at room temperature, by bringing the Curie point nearer. No such permittivity has a check against measurements. Of the checks against measurements that bear on such cells, r²SCAN+rVV10 passed 1 and missed 2, as the members' records say."}, {"for": ["n = 1 in 16 formula units, Ti₁₅PbO₃₁", "n = 1 in 12 formula units, Ti₁₁PbO₂₃", "n = 1 in 8 formula units, Ti₇PbO₁₅", "n = 2 in 8 formula units, Ti₆Pb₂O₁₄"], "about": "DFT in VASP at 0 K, in small ordered cells, from structures that the learned potential PET-MAD proposed. Each functional has its own relaxations. A ferroelectric cell's permittivity is that of one frozen domain. So a dopant or strain that makes it more polar can lower it here, and yet raise it at room temperature, by bringing the Curie point nearer. No such permittivity has a check against measurements. Of the checks against measurements that bear on such cells, r²SCAN+rVV10 passed 1 and missed 3, as the members' records say. It missed the check of changes with doping and alloying. A doped cell is one arrangement in one shape of cell, either of which can decide the sign of a change."}], "members": [{"member": "n = 0", "r²SCAN+rVV10": 21.0, "LDA": 22.4}, {"member": "n = 1 in 16 formula units, Ti₁₅PbO₃₁", "note": "By formal charges, its ions' shifts give a polarisation in µC/cm² of 10.6 in r²SCAN+rVV10, 10.8 in PBEsol and 10.5 in the LDA. Its own record lists a doubt.", "r²SCAN+rVV10": 18.3, "LDA": 21.5}, {"member": "n = 1 in 12 formula units, Ti₁₁PbO₂₃", "note": "By formal charges, its ions' shifts give a polarisation in µC/cm² of 11.9 in r²SCAN+rVV10, 11.8 in PBEsol and 12.5 in the LDA. Its own record lists a doubt.", "r²SCAN+rVV10": 28.1, "LDA": 29.9}, {"member": "n = 1 in 8 formula units, Ti₇PbO₁₅", "note": "The anatase cell is at the edge of what counts as that phase, since in the LDA its bonds or its shape have changed by more than the search itself allowed. The anatase cell ends in a different form in each functional, so their values are for different structures, in which some distances differ by about 0.9 Å or more, even at one volume. Its own record lists a doubt.", "r²SCAN+rVV10": 28.6, "LDA": 29.0}, {"member": "n = 2 in 8 formula units, Ti₆Pb₂O₁₄", "note": "Its own record lists a doubt.", "LDA": 54.9}], "agreement": {"margin": 0.6, "all methods": {"on_each_member's_sign": {"agree": 5, "disagree": 0}, "on_each_pair's_order": {"agree": 9, "disagree": 1}}}}, {"quantity": "the permittivity between fields of ±1 MV/cm along the most polarisable axis", "methods_and_checks": [{"for": ["n = 0"], "about": "DFT in VASP at 0 K, in small ordered cells, from structures that the learned potential PET-MAD proposed. Each functional has its own relaxations. Of the checks against measurements that bear on such cells, r²SCAN+rVV10 passed none and missed 1, as the members' records say."}, {"for": ["n = 1 in 16 formula units, Ti₁₅PbO₃₁", "n = 1 in 12 formula units, Ti₁₁PbO₂₃", "n = 1 in 8 formula units, Ti₇PbO₁₅", "n = 2 in 8 formula units, Ti₆Pb₂O₁₄"], "about": "DFT in VASP at 0 K, in small ordered cells, from structures that the learned potential PET-MAD proposed. Each functional has its own relaxations. Of the checks against measurements that bear on such cells, r²SCAN+rVV10 passed none and missed 1, as the members' records say. A doped cell is one arrangement in one shape of cell, either of which can decide the sign of a change."}], "members": [{"member": "n = 0", "r²SCAN+rVV10": 57.3, "LDA": 53.1}, {"member": "n = 1 in 16 formula units, Ti₁₅PbO₃₁", "note": "Its own record lists a doubt.", "r²SCAN+rVV10": 68.8, "LDA": 61.7}, {"member": "n = 1 in 12 formula units, Ti₁₁PbO₂₃", "note": "Its own record lists a doubt.", "r²SCAN+rVV10": 44.0, "LDA": 39.6}, {"member": "n = 1 in 8 formula units, Ti₇PbO₁₅", "note": "The anatase cell is at the edge of what counts as that phase, since in the LDA its bonds or its shape have changed by more than the search itself allowed. The anatase cell ends in a different form in each functional, so their values are for different structures, in which some distances differ by about 0.9 Å or more, even at one volume. Its own record lists a doubt.", "r²SCAN+rVV10": 38.9, "LDA": 40.6}, {"member": "n = 2 in 8 formula units, Ti₆Pb₂O₁₄", "note": "Its own record lists a doubt.", "LDA": 21.2}], "agreement": {"margin": 1.9, "all methods": {"on_each_member's_sign": {"agree": 5, "disagree": 0}, "on_each_pair's_order": {"agree": 9, "disagree": 0, "too_close_to_tell": 1}}}}, {"quantity": "the gap, in eV", "methods_and_checks": [{"for": ["n = 0"], "about": "DFT in VASP at 0 K, in small ordered cells, from structures that the learned potential PET-MAD proposed. Each functional has its own relaxations, but for the hybrids and any G₀W₀, which are on the r²SCAN+rVV10 structures. Of the checks against measurements that bear on such cells, HSE06 passed 1 and missed none, as the members' records say."}, {"for": ["n = 1 in 16 formula units, Ti₁₅PbO₃₁", "n = 1 in 12 formula units, Ti₁₁PbO₂₃", "n = 1 in 8 formula units, Ti₇PbO₁₅", "n = 2 in 8 formula units, Ti₆Pb₂O₁₄"], "about": "DFT in VASP at 0 K, in small ordered cells, from structures that the learned potential PET-MAD proposed. Each functional has its own relaxations, but for the hybrids and any G₀W₀, which are on the r²SCAN+rVV10 structures. Of the checks against measurements that bear on such cells, HSE06 passed 1 and missed none, as the members' records say. A doped cell is one arrangement in one shape of cell, either of which can decide the sign of a change."}], "members": [{"member": "n = 0", "r²SCAN+rVV10": 2.55, "LDA": 2.11, "HSE06": 3.69, "dielectric-dependent hybrid": 3.5, "G₀W₀": 3.91}, {"member": "n = 1 in 16 formula units, Ti₁₅PbO₃₁", "note": "Its own record lists a doubt.", "r²SCAN+rVV10": 2.33, "LDA": 1.88, "HSE06": 3.24, "dielectric-dependent hybrid": 3.19}, {"member": "n = 1 in 12 formula units, Ti₁₁PbO₂₃", "note": "Its own record lists a doubt.", "r²SCAN+rVV10": 2.95, "LDA": 2.57, "HSE06": 4.05, "dielectric-dependent hybrid": 4.02}, {"member": "n = 1 in 8 formula units, Ti₇PbO₁₅", "note": "The anatase cell is at the edge of what counts as that phase, since in the LDA its bonds or its shape have changed by more than the search itself allowed. The anatase cell ends in a different form in each functional, so their values are for different structures, in which some distances differ by about 0.9 Å or more, even at one volume. Its own record lists a doubt.", "r²SCAN+rVV10": 2.84, "LDA": 2.19, "HSE06": 3.8, "dielectric-dependent hybrid": 3.83}, {"member": "n = 2 in 8 formula units, Ti₆Pb₂O₁₄", "note": "Its own record lists a doubt.", "LDA": 2.21}], "agreement": {"margin": 0.02, "all methods": {"on_each_member's_sign": {"agree": 5, "disagree": 0}, "on_each_pair's_order": {"agree": 8, "disagree": 1, "too_close_to_tell": 1}}}}]}